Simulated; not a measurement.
{"fragment": "CH3N(CH)CH3", "formula": "C3H7N", "face": "W(110)", "about": "Part of a network of reactions for the thermal atomic layer deposition of W on itself. The slab was cut from the crystal at rev-vdW-DF2's lattice (a = 3.172 Å), and is 6.7 Å thick, with its lowest 50% of atoms held. In rev-vdW-DF2's tests of this slab with Cl, CO and an adatom, a finer k-mesh than the energies' moved an energy of adsorption by up to 0.04 eV (2.1%), a wider cell (where the site was the same) by 0.010 eV (0.5%), and more held layers by 0.02 eV (0.8%), where the percentages are of those energies' mean size.", "method": "Plane-wave PAW DFT. rev-vdW-DF2 made the structures and vibrations, from starts that learned potentials proposed, and r²SCAN+rVV10, optB88-vdW and RPBE are single points on those structures. optB88-vdW is close kin to rev-vdW-DF2, so their agreement shows little, and RPBE has no dispersion, so it binds large fragments too weakly. A star marks what is adsorbed. Each fragment is alone in its cell on a clean face, where a film that grows is crowded and rough. Energies are electronic, with no zero-point energy unless they say so. The slab is W64, with its lowest 32 atoms held, in a cell of 1.14 nm² by 25 Å, with a dipole correction. Its k-mesh is 3×3 for structures and 3×3 for energies, which are extrapolated from a Gaussian smearing of 0.2 eV. Each energy had a search for lower electronic states. rev-vdW-DF2's also tested for a magnet, and the other methods have spin only where it found one. Free molecules and solids were relaxed in rev-vdW-DF2 too, in cells and meshes of their own, and each method has one cutoff for them and the slab. Atoms count as bonded within 1.22 times the sum of their covalent radii plus 0.1 Å, and hollows of different stacking aren't told apart. Wavenumbers are with the slab held still, so by the reduced mass the stretch of a bond to one of its atoms is too low, by up to about half where that atom is much the lighter.", "search": "The learned potential PET-MAD relaxed 112 starts, which were made by docking it at random sites. It then tried 64 changes to the lowest. Another learned potential relaxed 144 more starts. DFT relaxed 3 of the proposed structures.", "known_errors": ["Against 9 binding energies of H, O and small molecules on Ru, Rh and Ir, derived from measurements, the mean absolute error was 0.33 eV (29% of the mean size) in rev-vdW-DF2, 0.49 (43%) in r²SCAN+rVV10, 0.33 (29%) in optB88-vdW and 0.29 (25%) in RPBE. In rev-vdW-DF2, all of them were too strong. RPBE's error is mostly that of NH₃ and two alkanes, which it binds too weakly or not at all. In rev-vdW-DF2, 7 differences between them of over 0.2 eV (0.61 on average) were 25% off, and 100% had the right sign. So rev-vdW-DF2 missed our pass mark (0.2 eV and 25%, with differences under 50% off and 85% right in sign). Trends between faces are barely tested. No measured case had a halogen, a precursor or a large ligand, or was on Mo or a compound.", "A random 75 early fragments were searched again, about three times as hard and from another seed. In rev-vdW-DF2 that found a state over 0.1 eV lower (3% of a mean formation energy) in 6 of them, by at most 0.8 eV. The larger ones among them had had about 50 to 65 starts on PET-MAD, where later ones have 112."], "first_starts_that_became_something_else_on_PET-MAD": {"CH3N(C)CH3* + H*": 2}, "formation_energy_eV": {"reaction": "3 CH4(g) + NH3(g) → CH3N(CH)CH3* + 4 H2(g)", "rev-vdW-DF2": 1.51, "r²SCAN+rVV10": 1.65, "optB88-vdW": 1.57, "RPBE": 3.14, "range": "1.63 eV, 83% of their mean size (0.14 eV without RPBE)", "signs": "agree"}, "in_rev-vdW-DF2": {"bonded": "C to 3 W; H to 1 W; N to 1 W", "bonds_to_the_slab_Å": {"C1–W(s)": [2.14, 2.25, 2.34], "H2–W(s)": [2.14], "N3–W(s)": [2.23]}, "own_bonds_Å": {"C1–H2": 1.15, "C1–N3": 1.48, "N3–C4": 1.47, "N3–C8": 1.48}, "bader_charge_e": -0.75, "bader_charges_e": {"C1": -0.47, "N3": -1.0, "C4": 0.31, "C8": 0.29}, "work_function_eV": {"clean": 5.02, "with_it": 4.15}, "d_band_centre_of_the_bonded_atoms_when_clean_eV": 0.0, "largest_move_of_a_slab_atom_Å": 0.11, "wavenumbers_cm-1": "92 131 167 232 247 284 301 339 462 471 562 622 807 953 992 1070 1092 1137 1187 1228 1355 1382 1408 1424 1431 1444 2469 2811 2909 2925 2992 3029 3034", "poses_and_their_eV_above_it_on_the_structures_mesh": [["C to 3 W; H to 1 W; N to 1 W", 0.0], ["C to 3 W; H to 1 W; N to 1 W", 0.04], ["C to 3 W; N to 1 W", 0.13]], "structure_Å": "C1 0.00 0.00 1.53; H2 0.74 -0.72 2.02; N3 0.06 1.29 2.24; C4 -1.18 1.68 2.93; H5 -1.30 1.08 3.86; H6 -2.06 1.44 2.30; H7 -1.16 2.75 3.16; C8 1.20 1.43 3.19; H9 1.31 2.48 3.46; H10 2.12 1.08 2.70; H11 1.01 0.82 4.09; W(s) -1.38 -0.76 0.08; W(s) 0.44 1.80 0.10; W(s) 1.44 -0.81 0.01"}, "run_times": ["a search for a fragment's poses with the learned potential PET-MAD (75 atoms): 357 s on 16 vCPUs (Intel Xeon).", "relaxations with a learned potential, and not DFT (75 atoms): 31 s on one shared H100.", "rev-vdW-DF2 relaxation of a slab, 4 runs (64 to 75 atoms): 78 to 310 s each on 16 vCPUs (AMD EPYC, Intel Xeon).", "rev-vdW-DF2 single point on a slab, with a search for lower electronic states, 3 runs (64 to 75 atoms): 122 to 384 s each on 16 vCPUs (AMD EPYC, Intel Xeon).", "r²SCAN+rVV10 single point on a slab, with a search for lower electronic states, 2 runs (64 to 75 atoms): 130 to 151 s each on 16 vCPUs (AMD EPYC).", "optB88-vdW single point on a slab, with a search for lower electronic states, 2 runs (64 to 75 atoms): 45 to 68 s each on 16 vCPUs (AMD EPYC).", "RPBE single point on a slab, with a search for lower electronic states, 2 runs (64 to 75 atoms): 29 to 52 s each on 16 vCPUs (AMD EPYC).", "rev-vdW-DF2 force constants of an adsorbate by finite differences in the DFT code, 2 runs (75 atoms): 832 to 1,783 s each on 16 vCPUs (AMD EPYC, Intel Xeon)."]}